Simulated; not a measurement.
{"formula": "BaPdAu2", "space_group": "R-3m", "property": "electric field gradients and quadrupole couplings", "method": {"name": "r²SCAN", "program": "our DFT code", "known_error": "These runs use's own PAW data, which differ from the ground state's."}, "notes": ["The gradients are for atoms at rest. Vzz is the tensor's principal value of largest size. A coupling is the size of eQVzz/h, for the isotope's tabulated quadrupole moment Q (Stone, IAEA, INDC(NDS)-0833, 2021).", "Spin–orbit coupling is left out, which can move the gradients at and beside Au. In our tests it moved some heavy elements' by next to nothing, and Bi's in Bi₂Se₃ by over half."], "caution": "Some of these results are doubtful; see the notes after them.", "structure": {"cell": {"a": 4.67, "c": 16.274}, "sites": [["Ba", "3a", 0, 0, 0], ["Pd", "3b", 0, 0, 0.5], ["Au", "6c", 0, 0, 0.1978]], "relaxed_in": "r²SCAN", "starting_structure": "a calculated one from the Alexandria database"}, "values": {"sites": {"Ba": {"Vzz_1e21_V_per_m2": -11.7, "asymmetry": 0.0, "isotope": "137Ba", "quadrupole_coupling_size_MHz": 67.0, "highest_NQR_line_MHz": 33.5}, "Pd": {"Vzz_1e21_V_per_m2": 7.52, "asymmetry": 0.0, "isotope": "105Pd", "quadrupole_coupling_size_MHz": 120, "highest_NQR_line_MHz": 36.0}, "Au": {"Vzz_1e21_V_per_m2": 31.8, "asymmetry": 0.0, "Vzz_axis": "along c", "isotope": "197Au", "quadrupole_coupling_size_MHz": 420, "highest_NQR_line_MHz": 210}}}, "ground_state": {"method": "r²SCAN", "program": "our DFT code", "energy_above_hull_meV_per_atom": 100, "magnetic_order": "none"}, "notes_on_the_results": {"notes": ["By Löwdin's projections in our DFT code, Au's d orbitals hold 9.71 electrons, and dxy + dx²−y² − (dxz + dyz)/2 − dz² is −0.02, with z along the axis of Vzz. These counts move charge from anions to cations, so they compare only between sites with like neighbours, and to about 0.03 electron. A positive imbalance makes Vzz more positive, but uneven p orbitals, which aren't counted, often outweigh it.", "The gradient at Pd is what is left of large parts that cancel. In our repeats of gradients over 0.3 × 10²¹ V/m² that passed our other checks, our DFT code's and VASP's sizes differed by over a quarter at 3 of 36 sites of Pd.", "The gradient at Au is less sure than the known error says. Those of linear gold(I) were 11 to 38% too small, and those of square-planar gold(III) up to 1.9 mm/s off, most of all where the measured one is near zero.", "At Ba and Pd, a coarser mesh of k-points may change the gradient by up to a quarter, or by 0.04 × 10²¹ V/m² where it is small."]}, "run_times": {"this_property": ["Our DFT code, r²SCAN single point with electric field gradients (4 atoms, 12,348 k-points): 94 s on 4 vCPUs (Intel Xeon).", "Our DFT code, r²SCAN single point with electric field gradients on a coarser k-mesh as a check (4 atoms, 4,500 k-points): 2.2 min on 4 vCPUs (Intel Xeon).", "Our DFT code, r²SCAN single point (4 atoms, 1,960 k-points): 41 s on 4 vCPUs (Intel Xeon).", "Together these used 18 vCPU-minutes."]}}